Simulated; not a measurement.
{"formula": "Y2ZrAs3", "space_group": "I4/mmm", "property": "orbital make-up of the electronic states", "method": {"name": "r²SCAN, with Löwdin's projections of the states", "program": "our DFT code", "known_error": "In our tests on 61 crystals, our DFT code and VASP agreed within 0.05 eV on a centre and 1 point on a share nine times in ten, but another choice of orbitals often changes a share by 10 to 60% of itself, and typically moves a centre by 0.1 eV, or by 0.3 for an early metal's d and 0.7 for a metal's p."}, "notes": ["Our DFT code projects the states on free atoms' orbitals, made orthogonal by Löwdin's method, and our own script averages over energy, so counts and shares are approximate.", "A shell's centre is the mean energy of the middle 80% of its filled states, over all its element's atoms, and its marks are the means around their 10% and 90% points. Its count includes its share of the bonds, so a formally empty shell has one too.", "Energies are from the Fermi level, and states are counted down to −17 eV. A shell may have gaps between its marks, so its centre is a mean and needn't be a level. Weight in a distant band can pull a mark far out, and the centre too.", "Densities of states are of both spins, and are converged to about 5%, except beside narrow peaks and in dips. Those at the Fermi level are averaged over about 0.1 eV, so beside a steep edge they take in its tail.", "The rest of the states lies in shells that aren't named, such as most elements' outer s, or in no orbital, as between the atoms. Most metals' empty p shells aren't projected on, so their neighbours' counts and shares take in part of that weight.", "The d shell of Y is wide enough to take in part of the neighbours' states, so its weight in the filled states and at the Fermi level can be too high."], "values": {"filled_shells": {"Y 4d": {"electrons_per_atom": 2.1, "centre_eV": null, "lower_mark_eV": null, "upper_mark_eV": -1.4}, "Zr 4d": {"electrons_per_atom": 2.8, "centre_eV": -3.11, "lower_mark_eV": null, "upper_mark_eV": -0.6}, "As 4s": {"electrons_per_atom": 1.5, "centre_eV": -11.25, "lower_mark_eV": -11.8, "upper_mark_eV": -10.5}, "As 4p": {"electrons_per_atom": 3.9, "centre_eV": -3.22, "lower_mark_eV": -4.7, "upper_mark_eV": -1.9}}, "states_at_the_fermi_level_per_eV_per_atom": 0.28, "mean_states_per_eV_per_atom_in_ranges_from_the_fermi_level": {"−1.5 to 0 eV": 0.15, "−0.3 to 0 eV": 0.24, "0 to 0.3 eV": 0.31, "0 to 1.5 eV": 0.6}, "shares_at_the_fermi_level_percent": {"Zr 4d": 45, "Y 4d": 33, "As 4p": 17, "As 4s": 1, "the rest": 4}, "states_at_the_fermi_level_per_eV_per_atom_of_its_element": {"Y 4d": 0.27, "Zr 4d": 0.75, "As 4s": 0.004, "As 4p": 0.095}}, "structure": {"cell": {"a": 4.026, "c": 17.024}, "sites": [["Y", "4e", 0, 0, 0.3333], ["Zr", "2a", 0, 0, 0], ["As", "2b", 0, 0, 0.5], ["As", "4e", 0, 0, 0.162]], "relaxed_in": "r²SCAN", "starting_structure": "a calculated one from the Alexandria database"}, "ground_state": {"method": "r²SCAN", "program": "our DFT code", "energy_above_hull_meV_per_atom": 42, "magnetic_order": "none"}, "notes_on_the_results": {"notes": ["Part of Y 4d lies far down, among the s bands, which pull its lower mark down to −9.8 eV, and can pull its centre too, which comes out at −3.53 eV, so neither is given as a value.", "Part of Zr 4d lies far down, among the s bands, which pull its lower mark down to −7.4 eV, so that isn't given as a value.", "Within 1.5 eV of the Fermi level the density of states, per eV and atom and averaged over about 0.1 eV, is highest (0.98) at +1.40 eV. Within 1.5 eV of the Fermi level it is lowest (0.10) at −0.95 eV."]}, "run_times": {"this_property": ["Our DFT code, r²SCAN single point with density of states (6 atoms, 9×9×9 k-mesh, 17×17×17 k-mesh for the density of states): 16 s on 16 vCPUs (AMD EPYC)."]}}